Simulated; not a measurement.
{"formula": "Er2(SeO3)3", "space_group": "P-1", "property": "electric field gradients and quadrupole couplings", "method": {"name": "r²SCAN", "program": "our DFT code", "known_error": "In our tests on 74 crystals, 83 quadrupole couplings of various elements lay typically 10% from the measured ones, and within 25% four times in five, though small ones can be far off."}, "notes": ["The gradients are for atoms at rest. Vzz is the tensor's principal value of largest size. A coupling is the size of eQVzz/h, for the isotope's tabulated quadrupole moment Q (Stone, IAEA, INDC(NDS)-0833, 2021). A site's number counts its element's sites in the structure's order.", "Any hyperfine field from the 4f moments of Er is left out.", "The remaining notes are on the crystal's structure and ground state.", "Er is calculated as trivalent, with its 4f electrons held in the core, so their moment and levels are left out. Its PAW file is pslibrary's, regenerated with an added f projector that was set by agreement with VASP.", "The gap in r²SCAN is usually too narrow, but the 4f levels that are left out, above all Pr's and Tb's, can really lie inside a wide gap, and make the real one narrower still."], "caution": "Some of these results are doubtful; see the notes after them.", "structure": {"cell": {"a": 6.954, "b": 8.012, "c": 8.899, "alpha": 71.43, "beta": 70.02, "gamma": 66.15}, "sites": [["Er", "2i", 0.1652, 0.2739, 0.4099], ["Er", "2i", 0.2419, 0.7376, 0.7953], ["Se", "2i", 0.0733, 0.2235, 0.8027], ["Se", "2i", 0.3531, 0.2514, 0.0343], ["Se", "2i", 0.3869, 0.7624, 0.4105], ["O", "2i", 0.0176, 0.5941, 0.3498], ["O", "2i", 0.0919, 0.2886, 0.1513], ["O", "2i", 0.1387, 0.0572, 0.694], ["O", "2i", 0.15, 0.7938, 0.0501], ["O", "2i", 0.1559, 0.7497, 0.5604], ["O", "2i", 0.3294, 0.4378, 0.8809], ["O", "2i", 0.3427, 0.9904, 0.3461], ["O", "2i", 0.4327, 0.3085, 0.1679], ["O", "2i", 0.4651, 0.2936, 0.4486]], "relaxed_in": "r²SCAN", "starting_structure": "a measured one from the Crystallography Open Database"}, "values": {"sites": {"Er1": {"Vzz_1e21_V_per_m2": null}, "Er2": {"Vzz_1e21_V_per_m2": null}, "Se1": {"Vzz_1e21_V_per_m2": -34.6, "asymmetry": 0.15}, "Se2": {"Vzz_1e21_V_per_m2": -36.5, "asymmetry": 0.05}, "Se3": {"Vzz_1e21_V_per_m2": -37.2, "asymmetry": 0.1}, "O1": {"Vzz_1e21_V_per_m2": 13.6, "asymmetry": 0.19, "Vzz_axis": "towards a neighbouring Se", "isotope": "17O", "quadrupole_coupling_size_MHz": 8.4, "highest_NQR_line_MHz": 2.5}, "O2": {"Vzz_1e21_V_per_m2": 13.7, "asymmetry": 0.29, "Vzz_axis": "towards a neighbouring Se", "isotope": "17O", "quadrupole_coupling_size_MHz": 8.48, "highest_NQR_line_MHz": 2.5}, "O3": {"Vzz_1e21_V_per_m2": 13.3, "asymmetry": 0.29, "Vzz_axis": "towards a neighbouring Se", "isotope": "17O", "quadrupole_coupling_size_MHz": 8.22, "highest_NQR_line_MHz": 2.43}, "O4": {"Vzz_1e21_V_per_m2": 13.5, "asymmetry": 0.14, "Vzz_axis": "towards a neighbouring Se", "isotope": "17O", "quadrupole_coupling_size_MHz": 8.36, "highest_NQR_line_MHz": 2.5}, "O5": {"Vzz_1e21_V_per_m2": 12.8, "asymmetry": 0.12, "Vzz_axis": "towards a neighbouring Se", "isotope": "17O", "quadrupole_coupling_size_MHz": 7.93, "highest_NQR_line_MHz": 2.37}, "O6": {"Vzz_1e21_V_per_m2": 13.6, "asymmetry": 0.12, "Vzz_axis": "towards a neighbouring Se", "isotope": "17O", "quadrupole_coupling_size_MHz": 8.39, "highest_NQR_line_MHz": 2.51}, "O7": {"Vzz_1e21_V_per_m2": 13.4, "asymmetry": 0.15, "Vzz_axis": "towards a neighbouring Se", "isotope": "17O", "quadrupole_coupling_size_MHz": 8.27, "highest_NQR_line_MHz": 2.47}, "O8": {"Vzz_1e21_V_per_m2": 13.7, "asymmetry": 0.19, "Vzz_axis": "towards a neighbouring Se", "isotope": "17O", "quadrupole_coupling_size_MHz": 8.46, "highest_NQR_line_MHz": 2.52}, "O9": {"Vzz_1e21_V_per_m2": 13.0, "asymmetry": 0.16, "Vzz_axis": "towards a neighbouring Se", "isotope": "17O", "quadrupole_coupling_size_MHz": 8.03, "highest_NQR_line_MHz": 2.4}}}, "ground_state": {"method": "r²SCAN", "program": "our DFT code", "energy_above_hull_meV_per_atom": 0, "magnetic_order_without_4f_moments": "none"}, "notes_on_the_results": {"notes": ["In 10²¹ V/m², Vzz comes out as +13.4 (asymmetry 0.50) at Er1 and −8.25 (asymmetry 0.94) at Er2. That isn't given as a value, since the 4f electrons are frozen as a round shell, which leaves out their own gradient.", "By Löwdin's projections, O1's p orbital along the axis of Vzz holds 1.40 electrons, and the two across it 1.78 each on average; O2's p orbital along the axis of Vzz holds 1.40 electrons, and the two across it 1.79 each on average; O8's p orbital along the axis of Vzz holds 1.40 electrons, and the two across it 1.78 each on average. These counts move charge from anions to cations, so they compare only between sites with like neighbours, and to about 0.03 electron. In our tests such counts followed large changes of a gradient, but not always those of about 10%.", "Where the asymmetry is near 1, Vzz's sign and axis say little."]}, "run_times": {"this_property": ["Our DFT code, r²SCAN single point with electric field gradients (28 atoms, 96 k-points): 24 s on 16 vCPUs (AMD EPYC).", "Our DFT code, r²SCAN single point (28 atoms, 96 k-points): 38 s on 16 vCPUs (AMD EPYC).", "Together these used 17 vCPU-minutes."]}}